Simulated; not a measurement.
{"formula": "Sr3Ni2Rh7", "space_group": "R-3m", "property": "magnetic ordering temperature, exchange couplings and magnons", "method": {"name": "r²SCAN linear response, with a classical Monte Carlo", "program": "The DFT code and UppASD 6.0.2"}, "notes": ["The spins are turned slightly, with all the electrons free to relax, and the energy is mapped on E = −Σ J e·e over pairs of unit vectors, so a positive J favours parallel spins.", "The model leaves out anisotropy, which can hold a collinear order against a small gain.", "The Curie–Weiss temperature is much rougher than an ordering temperature, and can have the wrong sign where couplings compete.", "A coupling's neighbours are the number of such pairs that an atom of its first site has, on average.", "An element's sites are numbered as they come in the structure.", "The remaining notes are on the crystal's structure and ground state.", "r²SCAN can give a metal moments that are too large, or that the real one lacks, and can choose the wrong order."], "caution": "Some of these results are doubtful; see the notes after them.", "structure": {"cell": {"a": 5.372, "c": 25.373}, "sites": [["Sr", "3a", 0, 0, 0], ["Sr", "6c", 0, 0, 0.1402], ["Ni", "6c", 0, 0, 0.333], ["Rh", "3b", 0, 0, 0.5], ["Rh", "18h", 0.1654, 0.8346, 0.4108]], "relaxed_in": "r²SCAN", "starting_structure": "a calculated one from the Alexandria database"}, "values": {"neel_temperature_K": null, "mean_field_temperature_K": null, "curie_weiss_temperature_K": -111, "model_keeps_the_order": false, "magnon_bandwidth_meV": null, "mean_spins_with_what_they_induce_μB": {"Ni": 1.23}, "chief_couplings": [{"pair": "Ni–Ni", "distance_Å": 3.1, "neighbours": 3, "spins": "opposed", "J_meV": -0.44}, {"pair": "Ni–Ni", "distance_Å": 5.37, "neighbours": 6, "spins": "parallel", "J_meV": -2.77}, {"pair": "Ni–Ni", "distance_Å": 6.2, "neighbours": 3, "spins": "opposed", "J_meV": -1.3}, {"pair": "Ni–Ni", "distance_Å": 8.21, "neighbours": 6, "spins": "opposed", "J_meV": -0.67}, {"pair": "Ni–Ni", "distance_Å": 8.48, "neighbours": 1, "spins": "opposed", "J_meV": -3.7}, {"pair": "Ni–Ni", "distance_Å": 10.04, "neighbours": 6, "spins": "opposed", "J_meV": -0.4}, {"pair": "Ni–Ni", "distance_Å": 10.47, "neighbours": 3, "spins": "opposed", "J_meV": 0.61}]}, "ground_state": {"method": "r²SCAN", "program": "dft", "energy_above_hull_meV_per_atom": 23, "magnetic_order": "antiferromagnetic"}, "notes_on_the_results": {"notes": ["In this calculation it is a metal. The moment on Rh2 (0.18 μB) counts as induced, and not as a spin. Induced moments are by Hirshfeld's partitioning.", "All of one atom's couplings add up to: Ni +3.36 meV. In such a sum each counts as positive where it favours this order. The model fades them out between 12 and 24 Å, and each sum is of the faded ones, though the chief couplings are given whole. Couplings that aren't listed change these sums markedly. In the model, parallel spins lie 16 meV per spin above this order, with the structure held.", "Cooled in UppASD, the model ends in a spiral or canted state, 5.1 meV per spin below this order. That gain is 75.1% of the cooled state's energy. In that state the Ni–Ni pairs at 5.37 Å that are parallel in this order have a mean cosine of −0.33, and the Ni–Ni pairs at 8.21 Å that are opposed in this order have a mean cosine of +0.16.", "In a classical Monte Carlo (UppASD) the cooled state orders at 29 K, against 52 K in mean field. Since that state isn't the collinear order that was calculated, neither of its temperatures is given as a value. Couplings from small turns may not hold so far from the calculated order, so they suggest only that turning some spins would lower it.", "The response is on a k-mesh of 500 points, with a smearing of 0.1 eV.", "A metal's distant couplings converge slowly. In our test on 142 metals of up to 16 atoms, by the force theorem, a k-mesh 1.5 times as fine, with the couplings faded out by 36 Å, changed the mean-field temperature by a median 1%. It changed those stiffnesses and magnon speeds that we would give as values by a median 3%, and one in ten by over 14%, and it reversed the order's stability against small turns in 9 of the metals."]}, "run_times": {"this_property": ["r²SCAN single point (12 atoms, 108 k-points, spin-polarised, light settings): 13 s on 4 vCPUs (AMD EPYC).", "r²SCAN single point with exchange couplings (12 atoms, 500 k-points, spin-polarised): 24 min on 16 vCPUs (Intel Xeon).", "UppASD, classical Heisenberg Monte Carlo temperature scan with the model's ground state (2 spins and 554 couplings per cell, supercells of some thousands of spins): 7.3 min on 2 vCPUs (AMD EPYC).", "Together these used 6.7 vCPU-hours."]}}